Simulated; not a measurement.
{"material": "P4/mmm SrNb₄O₆(001) on P4₂/mnm IrO₂(110)", "family": "joints between two conductors", "design": {"substrate": "IrO2", "film": "SrNb4O6", "fit": 1}, "method": "One abrupt interface between two stoichiometric slabs in vacuum, at 0 K, with the film strained to the substrate. Indices are on the axes of each space group's standard setting. Each crystal was relaxed beforehand in r²SCAN+rVV10 in VASP. The learned potential PET-MAD ranked its faces and endings, and with D3 chose the arrangement, and but for magnetic metals and some other magnets set the film's thinning and inner displacements and each slab's far face, which DFT holds as they are. r²SCAN+rVV10 in our DFT code (PAW, 480 eV, dipole correction) relaxed up to 6 Å on each side of the interface, and the same atoms of each slab alone, for up to three pairs of endings. The values are those of the pair with the highest work of separation less the cost of its two cuts, which is the potential's less what the bare slabs gain in DFT.", "check_against_measurements": {"summary": "The works were compared with published values for 30 pairs. The 6 pairs of solid elements, whose values rest on estimated surface energies, were 0.27 J/m² off (root mean square), but the 24 of a metal on a carbide, nitride or boride, mostly measured as liquid drops and then raised by 28% (the median by which the solid metals' calculated surface energies exceed their liquids' measured surface tensions), were 1.3 J/m² too high on average, and their differences hardly beat predicting none (1.15 against 1.26 J/m²). The work functions of 41 faces, nearly all of elements, were 0.31 eV off, and 0.11 eV too low on average. Works between other compounds, and the distance, are unchecked. About a fifth of the library was added after this comparison: most of its magnets, ordered alloys and semimetals, every crystal of over 24 atoms, and those with Pr, Nd or a noble gas.", "properties": {"work of separation": {"bar": "missed, with an error in a change of 1.18 J/m², against a bar of 0.45 and 1.44 for predicting no change", "least_change_taken_as_resolved": "1.45 J/m²"}, "contact potential": {"bar": "missed, with an error in a change of 0.41 eV, against a bar of 0.30 and 0.82 for predicting no change", "least_change_taken_as_resolved": "0.45 eV"}}}, "warnings": ["Nothing tests how far the two crystals would react in time, or whether this interface could be grown. Other faces, endings or oxygen contents can give very different values."], "substrate": {"formula": "IrO2", "space_group": "P4_2/mnm", "lattice_lengths_A": [4.47, 4.47, 3.159], "face": "(110)", "cells_in_the_ending": 1, "outer_planes_before_relaxing": "O, Ir₂O₂ at 1.2 Å, O at 2.4 Å", "on_the_relaxed_bare_face": "each element's outermost atom lies at a depth of 0.0 Å for O and 1.2 Å for Ir", "bare_work_function_eV": 6.03}, "film": {"formula": "SrNb4O6", "space_group": "P4/mmm", "lattice_lengths_A": [4.162, 4.162, 16.19], "face": "(001)", "cells_in_the_ending": 1, "outer_planes_before_relaxing": "SrO, NbO₂ at 2.0 Å", "on_the_relaxed_bare_face": "each element's outermost atom lies at a depth of 0.0 Å for O, 0.2 Å for Sr and 2.0 Å for Nb", "note": "The lattice lengths are the unstrained crystal's, and the bare levels the strained film's.", "bare_work_function_eV": 2.31}, "fit": "5 cells of SrNb₄O₆(001) on 4 of IrO₂(110), with [2-10] along [1-12], in 79.9 Å² and 206 atoms; the film is strained by −3.9% and −4.0% in the plane and +2.3% along its normal", "values": {"work_of_separation_J_per_m2": 2.64, "shortest_distance_across_A": 2.36, "contact_potential_eV": -3.72}, "standard_errors": {}, "definitions": {"work_of_separation_J_per_m2": "The energy to part the interface into two relaxed slabs, with the film still strained.", "shortest_distance_across_A": "The shortest distance between an atom of the substrate and one of the film.", "contact_potential_eV": "The film's work function less the substrate's, on the bare faces that join."}, "search": ["the learned potential PET-MAD, with D3's dispersion, relaxed 32 placings of 2 pairs of endings, and has a work of separation of 2.52 J/m² for this one", "IrO₂ ends, before relaxing and in one cell of its face, in O, Ir₂O₂ at 1.2 Å, O at 2.4 Å", "SrNb₄O₆ ends, before relaxing and in one cell of its face, in SrO, NbO₂ at 2.0 Å"], "other_endings": ["in the same DFT with SrNb₄O₆ ending in NbO₂, Nb₂O at 2.2 Å, which ranks 0.14 J/m² behind: contact potential −3.24 eV and work of separation 2.49 J/m², with a bare work function of 2.80 eV for SrNb₄O₆ and Nb–O nearest across (its joined cell's furthest atom, of Nb, moved 0.83 Å; less sure, for an unsettled relaxation)"], "bonding": "shortest distance across 2.36 Å (Sr–O, the film's atom first); contacts within 1.17 times their covalent radii and 0.7 Å of both atoms' shortest: Sr–O 15.0 per nm² at 2.36–2.86 Å, Sr–Ir 5.0 per nm² at 2.98–3.12 Å", "structure": {"cell_A": [[6.318, 6.322, 0.0], [-6.318, 6.322, 0.0], [0.0, 0.0, 43.2]], "symbols": "O Ir Ir O O O O Ir Ir O O O O Ir Ir O O O O Ir Ir O O O O Ir Ir O O O O Ir Ir O O O O Ir Ir O O O O Ir Ir O O O O Ir Ir O O O O Ir Ir O O O O Ir Ir O O O O Ir Ir O O O O Ir Ir O O O O Ir Ir O O O O Ir Ir O O O O Ir Ir O O O O O Nb Nb Nb O Nb O O O Nb Nb Nb O O Sr O Nb O O O Sr O O Nb Nb Nb O Nb O O O Nb Nb Nb O O Sr O Nb O O O Sr O O Nb Nb Nb O Nb O O O Nb Nb Nb O O Sr O Nb O O O Sr O O Nb Nb Nb O Nb O O O Nb Nb Nb O O Sr O Nb O O O Sr O O Nb Nb Nb O Nb O O O Nb Nb Nb O O Sr O Nb O O O Sr", "substrate_atoms": 96, "positions_from_the_learned_potential_A": [[-3.16, 6.34, 7.38], [3.16, 3.18, 8.61], [-1.58, 6.34, 8.52], [-1.58, 8.3, 8.49], [-1.58, 10.7, 8.48], [-3.16, 6.33, 9.78], [-3.16, 9.46, 10.53], [-3.16, 6.32, 11.72], [-1.58, 9.48, 11.72], [4.74, 5.11, 11.71], [-1.58, 7.53, 11.72], [-3.16, 9.48, 12.94], [-3.16, 6.32, 13.69], [3.15, 3.16, 14.91], [-1.59, 6.33, 14.92], [-1.59, 8.28, 14.9], [-1.58, 10.69, 14.89], [-3.16, 6.35, 16.17], [3.16, 3.17, 16.87], [-3.15, 6.28, 18.11], [-1.59, 9.48, 18.1], [4.72, 5.12, 18.28], [-1.58, 7.5, 18.3], [3.16, 3.22, 19.43], [-0.0, 0.02, 7.38], [-0.0, 3.18, 8.61], [-4.74, 6.34, 8.52], [1.58, 1.98, 8.49], [1.58, 4.38, 8.48], [-0.0, 0.01, 9.78], [-0.0, 3.14, 10.53], [0.0, 12.64, 11.72], [1.58, 3.16, 11.72], [1.58, 5.11, 11.71], [-4.74, 7.53, 11.72], [-0.0, 3.16, 12.94], [0.0, 0.0, 13.69], [-0.0, 3.16, 14.91], [-4.73, 6.32, 14.93], [1.58, 1.94, 14.92], [1.57, 4.37, 14.9], [0.01, 12.59, 16.13], [0.0, 3.14, 16.87], [6.29, 6.34, 18.07], [1.59, 3.18, 18.1], [1.58, 5.11, 18.12], [-4.73, 7.52, 18.33], [0.01, 3.07, 19.38], [-0.0, 6.34, 7.38], [-0.0, 9.5, 8.61], [1.58, 6.34, 8.52], [1.58, 8.3, 8.49], [1.58, 10.7, 8.48], [-0.0, 6.33, 9.78], [-0.0, 9.46, 10.53], [0.0, 6.32, 11.72], [1.58, 9.48, 11.72], [-4.74, 5.11, 11.71], [1.58, 7.53, 11.72], [-0.0, 9.48, 12.94], [-0.0, 6.32, 13.69], [-0.0, 9.48, 14.9], [1.58, 6.32, 14.9], [1.59, 8.27, 14.91], [1.58, 10.69, 14.91], [-0.01, 6.42, 16.09], [-0.02, 9.47, 16.85], [0.01, 6.27, 18.04], [1.58, 9.44, 18.06], [-4.77, 5.09, 18.33], [1.58, 7.5, 18.05], [0.01, 9.38, 19.29], [3.16, 6.34, 7.38], [-3.16, 3.18, 8.61], [4.74, 6.34, 8.52], [-1.58, 1.98, 8.49], [-1.58, 4.38, 8.48], [3.16, 6.33, 9.78], [3.16, 9.46, 10.53], [3.16, 6.32, 11.72], [-1.58, 3.16, 11.72], [-1.58, 5.11, 11.71], [4.74, 7.53, 11.72], [3.16, 9.48, 12.94], [3.16, 6.32, 13.69], [-3.15, 3.16, 14.91], [4.74, 6.31, 14.9], [-1.58, 1.94, 14.92], [-1.58, 4.38, 14.92], [3.17, 6.24, 16.06], [-3.15, 3.18, 16.86], [3.14, 6.34, 18.04], [-1.58, 3.13, 18.09], [-1.55, 5.08, 18.29], [4.7, 7.52, 18.11], [3.13, 9.48, 19.35], [-2.36, 7.9, 35.82], [-4.88, 6.63, 35.82], [-2.98, 6.0, 35.7], [-2.35, 7.89, 33.74], [-4.88, 6.63, 33.74], [2.07, 2.2, 33.49], [-2.98, 6.0, 31.5], [-2.35, 7.89, 31.5], [-4.88, 6.63, 31.5], [2.07, 2.2, 29.43], [-2.35, 7.89, 29.34], [-4.88, 6.63, 29.33], [-2.98, 6.0, 27.33], [-2.35, 7.89, 27.17], [-4.88, 6.63, 27.17], [2.01, 2.2, 25.2], [-2.99, 5.98, 25.18], [-2.99, 6.0, 23.13], [-2.24, 7.87, 23.21], [-4.84, 6.69, 23.32], [-3.0, 6.1, 21.19], [1.7, 1.92, 20.85], [1.43, 6.63, 35.82], [-1.09, 5.36, 35.82], [0.81, 4.74, 35.7], [1.44, 6.62, 33.74], [-1.09, 5.36, 33.74], [-0.45, 7.26, 33.49], [0.81, 4.73, 31.5], [1.44, 6.63, 31.5], [-1.09, 5.36, 31.5], [-0.46, 7.26, 29.43], [1.44, 6.63, 29.34], [-1.09, 5.36, 29.33], [0.81, 4.73, 27.33], [1.44, 6.63, 27.17], [-1.09, 5.37, 27.17], [-0.51, 7.16, 25.23], [0.77, 4.53, 25.16], [0.85, 4.75, 23.11], [1.47, 6.59, 23.66], [-1.14, 5.27, 23.3], [0.73, 5.25, 21.34], [-0.69, 7.59, 20.81], [-3.62, 4.1, 35.82], [0.18, 9.16, 35.82], [2.07, 8.53, 35.7], [-3.62, 4.09, 33.74], [0.18, 9.16, 33.74], [0.81, 11.05, 33.49], [2.07, 8.52, 31.5], [-3.62, 4.1, 31.5], [0.18, 9.15, 31.5], [0.81, 11.05, 29.43], [-3.62, 4.1, 29.34], [0.18, 9.16, 29.33], [2.07, 8.52, 27.33], [-3.62, 4.1, 27.17], [0.18, 9.16, 27.17], [0.92, 11.08, 25.22], [2.32, 8.62, 25.25], [2.05, 8.46, 23.24], [-3.68, 4.11, 23.1], [0.18, 9.14, 23.78], [1.52, 8.38, 21.5], [1.11, 10.81, 20.84], [0.17, 2.84, 35.82], [3.97, 7.89, 35.82], [-0.45, 0.94, 35.7], [0.17, 2.83, 33.74], [3.97, 7.89, 33.74], [-1.72, 3.47, 33.49], [-0.46, 0.94, 31.5], [0.17, 2.84, 31.5], [3.97, 7.89, 31.5], [-1.72, 3.47, 29.43], [0.17, 2.83, 29.34], [3.97, 7.89, 29.33], [-0.46, 0.94, 27.33], [0.18, 2.83, 27.17], [3.97, 7.89, 27.17], [-1.68, 3.45, 25.2], [-0.43, 1.15, 25.15], [-0.5, 0.87, 23.12], [0.18, 2.81, 22.86], [3.97, 7.89, 23.05], [-0.35, 0.36, 21.3], [-1.58, 3.75, 21.02], [5.22, 5.37, 35.82], [2.7, 4.1, 35.82], [-1.72, 9.79, 35.7], [5.23, 5.36, 33.74], [2.7, 4.1, 33.74], [3.34, 6.0, 33.49], [-1.72, 9.79, 31.5], [5.23, 5.36, 31.5], [2.7, 4.1, 31.5], [3.33, 6.0, 29.43], [5.23, 5.36, 29.34], [2.7, 4.1, 29.33], [-1.72, 9.79, 27.33], [5.23, 5.36, 27.17], [2.7, 4.1, 27.17], [3.34, 5.99, 25.29], [-2.0, 9.76, 25.28], [-1.63, 9.77, 23.32], [5.21, 5.38, 23.66], [2.72, 4.08, 23.04], [-1.23, 9.99, 21.53], [3.49, 5.38, 20.82]], "relaxed_positions_A": [[-3.16, 6.34, 7.38], [3.16, 3.18, 8.61], [-1.58, 6.34, 8.52], [-1.58, 8.3, 8.49], [-1.58, 10.7, 8.48], [-3.16, 6.33, 9.78], [-3.16, 9.46, 10.53], [-3.16, 6.32, 11.72], [-1.58, 9.48, 11.72], [4.74, 5.11, 11.71], [-1.58, 7.53, 11.72], [-3.16, 9.48, 12.94], [-3.16, 6.32, 13.69], [3.15, 3.16, 14.91], [-1.58, 6.33, 14.9], [-1.59, 8.28, 14.9], [-1.57, 10.68, 14.87], [-3.16, 6.36, 16.14], [3.14, 3.19, 16.87], [-3.15, 6.32, 18.09], [-1.59, 9.51, 18.07], [4.71, 5.15, 18.19], [-1.57, 7.54, 18.19], [3.15, 3.21, 19.4], [-0.0, 0.02, 7.38], [-0.0, 3.18, 8.61], [-4.74, 6.34, 8.52], [1.58, 1.98, 8.49], [1.58, 4.38, 8.48], [-0.0, 0.01, 9.78], [-0.0, 3.14, 10.53], [0.0, 12.64, 11.72], [1.58, 3.16, 11.72], [1.58, 5.11, 11.71], [-4.74, 7.53, 11.72], [0.0, 3.16, 12.94], [0.0, 0.0, 13.69], [-0.0, 3.15, 14.91], [-4.74, 6.32, 14.91], [1.57, 1.95, 14.93], [1.56, 4.36, 14.9], [0.0, 12.54, 16.12], [-0.0, 3.16, 16.86], [6.28, 6.37, 18.07], [1.58, 3.19, 18.09], [1.57, 5.14, 18.15], [-4.74, 7.54, 18.26], [0.0, 3.12, 19.38], [-0.0, 6.34, 7.38], [-0.0, 9.5, 8.61], [1.58, 6.34, 8.52], [1.58, 8.3, 8.49], [1.58, 10.7, 8.48], [-0.0, 6.33, 9.78], [-0.0, 9.46, 10.53], [0.0, 6.32, 11.72], [1.58, 9.48, 11.72], [-4.74, 5.11, 11.71], [1.58, 7.53, 11.72], [0.0, 9.48, 12.94], [0.0, 6.32, 13.69], [0.0, 9.48, 14.9], [1.58, 6.32, 14.88], [1.6, 8.27, 14.91], [1.59, 10.69, 14.9], [-0.01, 6.5, 16.08], [-0.02, 9.49, 16.84], [0.01, 6.29, 18.03], [1.57, 9.48, 18.05], [-4.76, 5.13, 18.24], [1.59, 7.55, 18.11], [0.0, 9.44, 19.28], [3.16, 6.34, 7.38], [-3.16, 3.18, 8.61], [4.74, 6.34, 8.52], [-1.58, 1.98, 8.49], [-1.58, 4.38, 8.48], [3.16, 6.33, 9.78], [3.16, 9.46, 10.53], [3.16, 6.32, 11.72], [-1.58, 3.16, 11.72], [-1.58, 5.11, 11.71], [4.74, 7.53, 11.72], [3.16, 9.48, 12.94], [3.16, 6.32, 13.69], [-3.15, 3.16, 14.9], [4.74, 6.3, 14.89], [-1.58, 1.93, 14.93], [-1.57, 4.38, 14.92], [3.16, 6.09, 16.05], [-3.15, 3.2, 16.85], [3.14, 6.4, 18.0], [-1.58, 3.17, 18.08], [-1.56, 5.12, 18.24], [4.71, 7.55, 18.17], [3.13, 9.53, 19.34], [-2.35, 7.9, 35.85], [-4.87, 6.64, 35.85], [-2.97, 6.01, 35.72], [-2.35, 7.9, 33.77], [-4.87, 6.63, 33.77], [2.08, 2.21, 33.52], [-2.98, 6.0, 31.53], [-2.35, 7.9, 31.53], [-4.87, 6.63, 31.53], [2.08, 2.21, 29.45], [-2.35, 7.9, 29.36], [-4.87, 6.64, 29.36], [-2.98, 6.0, 27.36], [-2.34, 7.9, 27.2], [-4.87, 6.64, 27.2], [2.03, 2.21, 25.21], [-2.98, 5.98, 25.21], [-2.98, 6.02, 23.15], [-2.26, 7.88, 23.25], [-4.84, 6.69, 23.36], [-3.0, 6.11, 21.23], [1.67, 1.92, 20.83], [1.44, 6.64, 35.85], [-1.08, 5.37, 35.85], [0.82, 4.74, 35.72], [1.45, 6.63, 33.77], [-1.08, 5.37, 33.77], [-0.45, 7.27, 33.52], [0.82, 4.74, 31.53], [1.45, 6.64, 31.53], [-1.08, 5.37, 31.53], [-0.45, 7.27, 29.45], [1.44, 6.64, 29.36], [-1.08, 5.37, 29.36], [0.81, 4.74, 27.36], [1.45, 6.64, 27.2], [-1.08, 5.37, 27.2], [-0.5, 7.2, 25.23], [0.8, 4.55, 25.2], [0.85, 4.77, 23.12], [1.47, 6.61, 23.65], [-1.12, 5.29, 23.31], [0.79, 5.25, 21.35], [-0.68, 7.62, 20.76], [-3.61, 4.11, 35.85], [0.18, 9.17, 35.85], [2.08, 8.54, 35.72], [-3.61, 4.1, 33.77], [0.18, 9.16, 33.77], [0.82, 11.06, 33.52], [2.08, 8.53, 31.53], [-3.61, 4.11, 31.53], [0.18, 9.16, 31.53], [0.81, 11.06, 29.45], [-3.61, 4.11, 29.36], [0.18, 9.16, 29.36], [2.08, 8.53, 27.36], [-3.61, 4.11, 27.2], [0.18, 9.17, 27.2], [0.91, 11.08, 25.23], [2.29, 8.63, 25.28], [2.04, 8.47, 23.23], [-3.66, 4.12, 23.12], [0.19, 9.15, 23.75], [1.54, 8.4, 21.49], [1.11, 10.84, 20.83], [0.18, 2.85, 35.85], [3.97, 7.9, 35.85], [-0.45, 0.95, 35.72], [0.18, 2.84, 33.77], [3.98, 7.9, 33.77], [-1.71, 3.47, 33.52], [-0.45, 0.95, 31.53], [0.18, 2.84, 31.53], [3.97, 7.9, 31.53], [-1.71, 3.48, 29.45], [0.18, 2.84, 29.36], [3.97, 7.9, 29.36], [-0.45, 0.95, 27.36], [0.18, 2.84, 27.2], [3.97, 7.9, 27.2], [-1.69, 3.46, 25.21], [-0.43, 1.14, 25.19], [-0.49, 0.88, 23.14], [0.19, 2.82, 22.89], [3.97, 7.91, 23.12], [-0.37, 0.4, 21.32], [-1.6, 3.72, 21.05], [5.23, 5.37, 35.85], [2.71, 4.11, 35.85], [-1.71, 9.8, 35.72], [5.24, 5.37, 33.77], [2.71, 4.11, 33.77], [3.34, 6.0, 33.52], [-1.71, 9.8, 31.53], [5.24, 5.37, 31.53], [2.71, 4.11, 31.53], [3.34, 6.0, 29.45], [5.24, 5.37, 29.36], [2.71, 4.11, 29.36], [-1.71, 9.8, 27.36], [5.24, 5.37, 27.2], [2.71, 4.11, 27.2], [3.34, 6.0, 25.27], [-1.94, 9.76, 25.3], [-1.65, 9.79, 23.32], [5.22, 5.39, 23.66], [2.74, 4.1, 23.09], [-1.24, 9.99, 21.53], [3.45, 5.32, 20.76]], "largest_force_eV_per_A": 0.076}, "run_times": ["structure search with the learned potential PET-MAD and D3 (206 atoms): 636 s on 16 vCPUs (Intel Xeon).", "r²SCAN+rVV10 relaxation of a slab in our DFT code, 2 runs (96 to 206 atoms): 92 to 1,012 s each on 16 vCPUs (Intel Xeon).", "r²SCAN+rVV10 single point of a slab in our DFT code (206 atoms): 270 s on 60 vCPUs (AMD EPYC).", "r²SCAN+rVV10 single point of a slab in our DFT code (96 atoms): 90 s on 16 vCPUs (Intel Xeon).", "r²SCAN+rVV10 relaxation of a slab in our DFT code, 5 runs (110 to 206 atoms): 507 to 4,672 s each on 16 vCPUs (Intel Xeon).", "r²SCAN+rVV10 single point of a slab in our DFT code, 2 runs (110 atoms): 541 to 755 s each on 16 vCPUs (Intel Xeon).", "r²SCAN+rVV10 single point of a slab in our DFT code (206 atoms): 850 s on 60 vCPUs (Intel Xeon)."]}